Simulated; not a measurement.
{"material": "P-62m Pd₂Si(11-21) on I4/mcm Hf₂Ge(112)", "family": "joints between two conductors", "design": {"substrate": "Hf2Ge", "film": "Pd2Si", "fit": 1}, "method": "One abrupt interface between two stoichiometric slabs in vacuum, at 0 K, with the film strained to the substrate. Each crystal was relaxed beforehand in r²SCAN+rVV10 in VASP. The learned potential PET-MAD ranked its faces and endings, and with D3 chose the arrangement, and but for a ferromagnet set the film's thinning and inner displacements and each slab's far face, which DFT holds as they are. r²SCAN+rVV10 in our DFT code (PAW, 480 eV, dipole correction) relaxed up to 6 Å on each side of the interface, and the same atoms of each slab alone, for up to three pairs of endings. The values are those of the pair with the highest work of separation less what its two cuts cost in the potential.", "check_against_measurements": {"summary": "The works were compared with published values for 30 pairs. The 6 pairs of solid elements, whose values rest on estimated surface energies, were 0.27 J/m² off (root mean square), but the 24 of a metal on a carbide, nitride or boride, mostly measured as liquid drops and then raised by 28% (the median by which the solid metals' calculated surface energies exceed their liquids' measured surface tensions), were 1.3 J/m² too high on average, and their differences hardly beat predicting none (1.15 against 1.26 J/m²). The work functions of 41 faces, nearly all of elements, were 0.31 eV off, and 0.11 eV too low on average. Works between other compounds, and the distance, are unchecked. About a fifth of the library was added after this comparison: most of its magnets, ordered alloys and semimetals, every crystal of over 24 atoms, and those with Pr, Nd or a noble gas.", "properties": {"work of separation": {"bar": "missed, with an error in a change of 1.18 J/m², against a bar of 0.45 and 1.44 for predicting no change", "least_change_taken_as_resolved": "1.45 J/m²"}, "contact potential": {"bar": "missed, with an error in a change of 0.41 eV, against a bar of 0.30 and 0.82 for predicting no change", "least_change_taken_as_resolved": "0.45 eV"}}}, "known_limit": "Where a line on other endings gives only their values, their warnings weren't printed. Such an ending may have a field, charge in its bands, next to no gap or rearranged atoms, as about half of those in a test of junctions did.", "warnings": ["Nothing tests whether the two crystals would react, or whether this interface could be grown. Other faces, endings or oxygen contents can give very different values."], "caution": "Some of these results are doubtful; see the notes after them.", "substrate": {"formula": "Hf2Ge", "space_group": "I4/mcm", "lattice_lengths_A": [6.576, 6.576, 5.258], "face": "(112)", "cells_in_the_ending": 1, "outer_planes_before_relaxing": "Hf, Hf at 0.9 Å, Hf₂Ge₂ at 1.6 Å, Hf at 2.3 Å", "bare_work_function_eV": 3.24}, "film": {"formula": "Pd2Si", "space_group": "P-62m", "lattice_lengths_A": [6.466, 6.466, 3.492], "face": "(11-21)", "cells_in_the_ending": 1, "outer_planes_before_relaxing": "Pd₂Si₂, Pd₃ at 0.6 Å, PdSi at 1.2 Å, Pd₂Si₂ at 2.5 Å", "bare_work_function_eV": 5.08}, "fit": "2 cells of Pd₂Si(11-21) on 2 of Hf₂Ge(112), with [11-2-6] along [1-10], in 99.3 Å² and 162 atoms; the film is strained by −2.3% and −4.6% in the plane and +4.7% along its normal", "values": {"work_of_separation_J_per_m2": 3.37, "shortest_distance_across_A": 2.49, "contact_potential_eV": 1.84}, "standard_errors": {}, "definitions": {"work_of_separation_J_per_m2": "The energy to part the interface into two relaxed slabs, with the film still strained.", "shortest_distance_across_A": "The shortest distance between an atom of the substrate and one of the film.", "contact_potential_eV": "The film's work function less the substrate's, on the bare faces that join."}, "search": ["the learned potential PET-MAD, with D3's dispersion, relaxed 30 placings of 3 pairs of endings, and has a work of separation of 3.52 J/m² for this one", "Hf₂Ge ends, before relaxing and in one cell of its face, in Hf, Hf at 0.9 Å, Hf₂Ge₂ at 1.6 Å, Hf at 2.3 Å", "Pd₂Si ends, before relaxing and in one cell of its face, in Pd₂Si₂, Pd₃ at 0.6 Å, PdSi at 1.2 Å, Pd₂Si₂ at 2.5 Å"], "other_endings": ["in the same DFT with Hf₂Ge ending in Hf, Hf₂Ge₂ at 0.7 Å, Hf at 1.4 Å, Hf at 2.3 Å, which ranks 0.11 J/m² behind: contact potential +1.37 eV and work of separation 3.12 J/m²", "in the same DFT with Hf₂Ge ending in Hf₂Ge₂, Hf at 0.7 Å, Hf at 1.6 Å, Hf₂Ge₂ at 2.3 Å, which ranks 0.35 J/m² behind: contact potential +1.31 eV and work of separation 3.01 J/m²"], "bonding": "shortest distance across 2.49 Å (Pd–Ge, the film's atom first); contacts within 1.17 times their covalent radii and 0.7 Å of both atoms' shortest: Pd–Ge 2.0 per nm² at 2.49–2.67 Å, Pd–Hf 27.2 per nm² at 2.50–3.47 Å, Si–Ge 1.0 per nm² at 2.66 Å, Si–Hf 14.1 per nm² at 2.73–3.25 Å", "structure": {"cell_A": [[0.0, 9.3, 0.0], [-10.683, 0.0, 0.0], [0.0, 0.0, 38.4]], "symbols": "Hf Hf Ge Ge Hf Hf Hf Hf Ge Ge Hf Hf Hf Hf Ge Ge Hf Hf Hf Hf Ge Ge Hf Hf Hf Hf Ge Ge Hf Hf Hf Hf Ge Ge Hf Hf Hf Hf Ge Ge Hf Hf Hf Hf Ge Ge Hf Hf Hf Hf Ge Ge Hf Hf Hf Hf Ge Ge Hf Hf Hf Hf Ge Ge Hf Hf Hf Hf Ge Ge Hf Hf Si Pd Pd Pd Pd Pd Pd Si Si Si Pd Pd Pd Pd Pd Pd Si Si Si Pd Pd Pd Pd Pd Pd Si Si Si Pd Pd Pd Pd Pd Pd Si Si Si Pd Pd Pd Pd Pd Pd Si Si Si Pd Pd Pd Pd Pd Pd Si Si Si Pd Pd Pd Pd Pd Pd Si Si Si Pd Pd Pd Pd Pd Pd Si Si Si Pd Pd Pd Pd Pd Pd Si Si Si Pd Pd Pd Pd Pd Pd Si Si", "substrate_atoms": 72, "positions_from_the_learned_potential_A": [[-1.0, 3.81, 6.82], [-1.01, 0.83, 6.82], [-3.66, 4.66, 6.63], [-3.66, 9.29, 6.62], [-4.88, 6.98, 7.46], [-3.47, 2.33, 8.13], [-2.19, 8.42, 8.99], [-2.19, 5.52, 9.0], [-4.84, 0.02, 8.97], [-4.84, 4.63, 8.97], [-0.94, 2.33, 9.65], [-4.74, 6.98, 10.54], [-3.49, 3.76, 11.28], [-3.49, 0.88, 11.28], [-0.82, 4.64, 11.27], [-0.82, 0.0, 11.27], [-2.23, 6.97, 11.97], [-0.69, 2.32, 12.84], [-4.78, 8.42, 13.55], [-4.78, 5.53, 13.55], [-2.11, 0.0, 13.55], [-2.11, 4.65, 13.55], [-3.52, 2.34, 14.24], [-1.99, 6.98, 15.13], [-0.72, 3.78, 15.85], [-0.74, 0.91, 15.83], [-3.4, 4.67, 15.85], [-3.41, 9.3, 15.82], [-4.81, 6.98, 16.58], [-3.28, 2.34, 17.29], [-1.99, 8.5, 18.06], [-2.03, 5.53, 18.17], [-4.75, 0.04, 18.09], [-4.75, 4.68, 18.17], [-0.73, 2.33, 18.81], [-4.88, 7.08, 19.69], [-6.35, 3.81, 6.82], [-6.35, 0.83, 6.82], [-9.0, 4.66, 6.63], [-9.01, 9.29, 6.62], [-10.22, 6.98, 7.46], [-8.81, 2.33, 8.13], [-7.53, 8.42, 8.99], [-7.53, 5.52, 9.0], [-10.18, 0.02, 8.97], [-10.18, 4.63, 8.97], [-6.28, 2.33, 9.65], [-10.08, 6.98, 10.54], [-8.83, 3.76, 11.28], [-8.84, 0.88, 11.28], [-6.16, 4.64, 11.27], [-6.16, 0.0, 11.27], [-7.57, 6.97, 11.97], [-6.03, 2.32, 12.84], [-10.12, 8.42, 13.55], [-10.12, 5.53, 13.55], [-7.45, 0.0, 13.55], [-7.45, 4.65, 13.55], [-8.86, 2.34, 14.25], [-7.32, 6.96, 15.11], [-6.07, 3.78, 15.87], [-6.07, 0.92, 15.81], [-8.73, 4.66, 15.89], [-8.76, 9.29, 15.79], [-10.17, 6.97, 16.56], [-8.56, 2.29, 17.34], [-7.35, 8.44, 17.99], [-7.41, 5.43, 18.35], [-10.05, 0.05, 18.1], [-10.08, 4.61, 18.25], [-5.95, 2.34, 19.04], [-10.08, 7.02, 19.53], [-4.59, 7.08, 31.65], [-4.59, 4.77, 31.78], [-4.59, 2.09, 31.2], [-0.65, 4.29, 31.29], [-8.53, 4.29, 31.28], [-7.86, 1.6, 30.62], [-1.32, 1.61, 30.62], [-6.36, 3.67, 30.68], [-2.82, 3.67, 30.68], [-4.59, 0.48, 29.45], [-4.59, 7.44, 29.19], [-4.59, 4.71, 28.85], [-5.99, 2.31, 28.71], [-3.2, 2.31, 28.71], [-7.74, 4.35, 28.49], [-1.45, 4.35, 28.49], [-6.35, 6.4, 28.03], [-2.83, 6.39, 28.02], [-4.59, 2.92, 26.86], [-4.59, 0.52, 26.88], [-4.59, 7.14, 26.36], [-6.0, 4.75, 26.3], [-3.19, 4.75, 26.3], [-2.48, 2.1, 25.94], [-6.74, 2.09, 25.9], [-1.0, 4.19, 25.68], [-8.17, 4.18, 25.58], [-4.59, 5.51, 24.38], [-4.67, 3.12, 24.4], [-4.5, 0.39, 23.95], [-0.58, 2.58, 23.96], [-8.5, 2.68, 23.75], [-2.36, 4.59, 23.54], [-6.69, 4.73, 23.33], [-6.36, 2.01, 23.08], [-2.85, 2.05, 23.41], [-10.11, 3.54, 21.95], [-4.26, 5.66, 21.82], [-4.65, 2.96, 21.59], [-5.92, 0.48, 21.29], [-3.36, 0.75, 20.03], [-8.55, 3.18, 19.92], [-1.64, 2.37, 21.46], [-6.34, 4.71, 20.82], [-3.09, 3.45, 19.83], [-9.93, 2.43, 31.65], [-9.93, 0.12, 31.78], [-9.93, 6.74, 31.2], [-5.99, 8.94, 31.29], [-3.19, 8.94, 31.28], [-2.52, 6.25, 30.62], [-6.66, 6.26, 30.62], [-1.02, 8.32, 30.68], [-8.16, 8.32, 30.68], [-9.94, 5.13, 29.45], [-9.93, 2.79, 29.19], [-9.94, 0.06, 28.85], [-0.65, 6.96, 28.71], [-8.54, 6.96, 28.71], [-2.4, 9.0, 28.49], [-6.79, 9.0, 28.49], [-1.01, 1.75, 28.03], [-8.17, 1.74, 28.02], [-9.94, 7.57, 26.86], [-9.93, 5.17, 26.88], [-9.93, 2.49, 26.36], [-0.66, 0.1, 26.3], [-8.53, 0.1, 26.3], [-7.75, 6.77, 25.83], [-1.42, 6.74, 25.99], [-6.35, 8.83, 25.51], [-2.81, 8.82, 25.66], [-9.9, 0.75, 24.33], [-10.01, 7.68, 24.49], [-9.99, 5.03, 23.92], [-5.88, 7.38, 23.53], [-3.06, 7.26, 23.83], [-7.81, 0.0, 23.41], [-1.42, 0.04, 23.19], [-1.02, 6.52, 22.9], [-8.15, 6.8, 23.21], [-4.06, 8.41, 21.96], [-9.73, 1.24, 21.66], [-10.05, 7.88, 21.89], [-1.02, 4.96, 20.83], [-8.72, 5.4, 21.39], [-2.17, 7.42, 20.74], [-7.52, 7.67, 20.6], [-0.89, 0.14, 20.55], [-8.05, 0.79, 20.05]], "relaxed_positions_A": [[-1.0, 3.81, 6.82], [-1.01, 0.83, 6.82], [-3.66, 4.66, 6.63], [-3.66, 9.29, 6.62], [-4.88, 6.98, 7.46], [-3.47, 2.33, 8.13], [-2.19, 8.42, 8.99], [-2.19, 5.52, 9.0], [-4.84, 0.02, 8.97], [-4.84, 4.63, 8.97], [-0.94, 2.33, 9.65], [-4.74, 6.98, 10.54], [-3.49, 3.76, 11.28], [-3.49, 0.88, 11.28], [-0.82, 4.64, 11.27], [-0.82, 0.0, 11.27], [-2.23, 6.97, 11.97], [-0.69, 2.32, 12.84], [-4.78, 8.42, 13.55], [-4.78, 5.53, 13.55], [-2.11, 0.0, 13.55], [-2.11, 4.65, 13.55], [-3.53, 2.33, 14.27], [-2.01, 6.97, 15.13], [-0.74, 3.78, 15.87], [-0.76, 0.9, 15.85], [-3.42, 4.66, 15.87], [-3.43, 9.28, 15.84], [-4.82, 6.96, 16.59], [-3.28, 2.33, 17.32], [-2.01, 8.49, 18.11], [-2.06, 5.52, 18.2], [-4.77, -0.0, 18.12], [-4.79, 4.68, 18.19], [-0.74, 2.34, 18.82], [-4.94, 7.05, 19.74], [-6.35, 3.81, 6.82], [-6.35, 0.83, 6.82], [-9.0, 4.66, 6.63], [-9.01, 9.29, 6.62], [-10.22, 6.98, 7.46], [-8.81, 2.33, 8.13], [-7.53, 8.42, 8.99], [-7.53, 5.52, 9.0], [-10.18, 0.02, 8.97], [-10.18, 4.63, 8.97], [-6.28, 2.33, 9.65], [-10.08, 6.98, 10.54], [-8.83, 3.76, 11.28], [-8.84, 0.88, 11.28], [-6.16, 4.64, 11.27], [-6.16, 0.0, 11.27], [-7.57, 6.97, 11.97], [-6.03, 2.32, 12.84], [-10.12, 8.42, 13.55], [-10.12, 5.53, 13.55], [-7.45, 0.0, 13.55], [-7.45, 4.65, 13.55], [-8.86, 2.33, 14.27], [-7.34, 6.96, 15.11], [-6.09, 3.78, 15.87], [-6.08, 0.9, 15.84], [-8.75, 4.65, 15.9], [-8.78, 9.28, 15.82], [-10.18, 6.96, 16.58], [-8.58, 2.29, 17.36], [-7.38, 8.42, 18.02], [-7.42, 5.45, 18.33], [-10.09, 0.03, 18.13], [-10.11, 4.61, 18.25], [-5.96, 2.28, 19.01], [-10.12, 6.99, 19.57], [-4.58, 7.08, 31.68], [-4.58, 4.78, 31.81], [-4.58, 2.1, 31.23], [-0.64, 4.3, 31.32], [-8.52, 4.3, 31.31], [-7.85, 1.61, 30.65], [-1.3, 1.61, 30.65], [-6.35, 3.68, 30.71], [-2.8, 3.68, 30.71], [-4.58, 0.49, 29.48], [-4.58, 7.45, 29.22], [-4.58, 4.71, 28.88], [-5.97, 2.32, 28.73], [-3.18, 2.32, 28.73], [-7.72, 4.36, 28.51], [-1.43, 4.36, 28.52], [-6.34, 6.4, 28.05], [-2.81, 6.4, 28.05], [-4.58, 2.93, 26.89], [-4.58, 0.52, 26.9], [-4.57, 7.15, 26.39], [-5.99, 4.76, 26.33], [-3.18, 4.75, 26.32], [-2.47, 2.11, 25.95], [-6.73, 2.1, 25.92], [-0.98, 4.17, 25.73], [-8.16, 4.18, 25.62], [-4.57, 5.52, 24.41], [-4.64, 3.12, 24.41], [-4.49, 0.4, 23.96], [-0.57, 2.6, 23.96], [-8.49, 2.69, 23.77], [-2.35, 4.63, 23.59], [-6.66, 4.72, 23.34], [-6.35, 2.0, 23.11], [-2.83, 2.04, 23.44], [-10.1, 3.57, 21.94], [-4.28, 5.64, 21.84], [-4.7, 2.98, 21.56], [-5.92, 0.51, 21.24], [-3.35, 0.84, 19.99], [-8.57, 3.21, 19.92], [-1.64, 2.41, 21.47], [-6.38, 4.67, 20.8], [-3.09, 3.53, 19.88], [-9.92, 2.43, 31.68], [-9.92, 0.13, 31.81], [-9.92, 6.75, 31.23], [-5.98, 8.95, 31.32], [-3.18, 8.95, 31.31], [-2.51, 6.26, 30.65], [-6.65, 6.26, 30.65], [-1.01, 8.33, 30.71], [-8.14, 8.33, 30.71], [-9.92, 5.14, 29.48], [-9.92, 2.8, 29.22], [-9.92, 0.06, 28.88], [-0.63, 6.97, 28.73], [-8.52, 6.97, 28.73], [-2.38, 9.01, 28.51], [-6.77, 9.01, 28.52], [-1.0, 1.75, 28.05], [-8.15, 1.75, 28.05], [-9.92, 7.58, 26.89], [-9.92, 5.17, 26.9], [-9.92, 2.5, 26.39], [-0.64, 0.11, 26.33], [-8.52, 0.1, 26.32], [-7.72, 6.79, 25.88], [-1.41, 6.75, 26.01], [-6.34, 8.86, 25.53], [-2.81, 8.81, 25.69], [-9.87, 0.77, 24.36], [-9.98, 7.69, 24.52], [-9.96, 5.04, 23.92], [-5.87, 7.38, 23.59], [-3.06, 7.3, 23.83], [-7.8, 0.0, 23.39], [-1.37, 0.05, 23.22], [-1.0, 6.55, 22.98], [-8.13, 6.77, 23.28], [-4.11, 8.43, 21.97], [-9.76, 1.26, 21.67], [-10.03, 7.9, 21.89], [-1.1, 5.02, 20.93], [-8.68, 5.43, 21.41], [-2.21, 7.47, 20.82], [-7.53, 7.73, 20.61], [-0.94, 0.16, 20.6], [-8.14, 0.82, 20.01]], "largest_force_eV_per_A": 0.02}, "notes_on_the_results": {"warnings": ["The interface has rearranged, moving an atom of Pd in Pd₂Si by 1.5 Å. The work includes that, and another search could end elsewhere."]}, "run_times": ["structure search with the learned potential PET-MAD and D3 (162 atoms): 380 s on 16 vCPUs (AMD EPYC).", "r²SCAN+rVV10 relaxation of a slab in our DFT code, 7 runs (72 to 162 atoms): 89 to 730 s each on 16 vCPUs (AMD EPYC, Intel Xeon).", "r²SCAN+rVV10 single point of a slab in our DFT code, 3 runs (162 atoms): 266 to 559 s each on 60 vCPUs (AMD EPYC, Intel Xeon).", "r²SCAN+rVV10 single point of a slab in our DFT code, 4 runs (72 to 90 atoms): 87 to 285 s each on 16 vCPUs (AMD EPYC)."]}